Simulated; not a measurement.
{"formula": "Eu2Mg3H10", "space_group": "C2/m", "property": "electric field gradients and quadrupole couplings", "method": {"name": "r²SCAN", "program": "dft", "known_error": "In our tests on 74 crystals, none a known magnet or with a U, 83 quadrupole couplings lay typically 10% from the measured ones, but small ones can be far off, and in four salts with nearly degenerate d orbitals Fe's Mössbauer splittings were mostly 1.6 to 3 times too large."}, "notes": ["The gradients are for atoms at rest. Vzz is the tensor's principal value of largest size. A coupling is the size of eQVzz/h, for the isotope's tabulated quadrupole moment Q (Stone, IAEA, INDC(NDS)-0833, 2021). A site's number counts its element's sites in the structure's order.", "Spin–orbit coupling is left out, which can move the gradients at and beside Eu. In our tests it moved some heavy elements' by next to nothing, and Bi's in Bi₂Se₃ by over half.", "We haven't compared a gradient at Eu with measurement, so the known error doesn't cover it.", "The gradients are those of the magnetic state, whose order, uneven filling of the orbitals or slight distortion can give a site a gradient or an asymmetry that the structure's symmetry forbids. Where it makes a site's atoms differ, the largest is given. An NQR line leaves out the hyperfine field of that order, which would split it.", "Our tests had no ²H.", "The remaining notes are on the crystal's structure and ground state.", "The measured crystal that matches it was made under high pressure, and may be only metastable at normal pressure.", "r²SCAN can make the volume of a compound of divalent Eu 5% too small.", "r²SCAN puts europium's filled 4f states too high, so the real gap may be much wider than r²SCAN's.", "r²SCAN can choose the wrong magnetic order, or give one to a crystal that really has none."], "caution": "Some of these results are doubtful; see the notes after them.", "values": {"sites": {"Eu1": {"Vzz_1e21_V_per_m2": -10.0, "asymmetry": 0.19, "isotope": "151Eu", "quadrupole_coupling_size_MHz": 219, "highest_NQR_line_MHz": 65.1}, "Eu2": {"Vzz_1e21_V_per_m2": -2.1, "asymmetry": 0.23, "isotope": "151Eu", "quadrupole_coupling_size_MHz": 45.8, "highest_NQR_line_MHz": 13.6}, "Mg1": {"Vzz_1e21_V_per_m2": -0.69, "asymmetry": 0.95, "Vzz_axis": "along b", "isotope": "25Mg", "quadrupole_coupling_size_MHz": 3.34, "highest_NQR_line_MHz": 0.891}, "Mg2": {"Vzz_1e21_V_per_m2": 0.9, "asymmetry": 0.23, "Vzz_axis": "at 55° to the line to its nearest atom, an H", "isotope": "25Mg", "quadrupole_coupling_size_MHz": 4.33, "highest_NQR_line_MHz": 1.29}, "Mg3": {"Vzz_1e21_V_per_m2": 0.54, "asymmetry": 0.2, "Vzz_axis": "at 39° to the line to its nearest atom, an H", "isotope": "25Mg", "quadrupole_coupling_size_MHz": 2.62, "highest_NQR_line_MHz": 0.78}, "H1": {"Vzz_1e21_V_per_m2": 0.58, "asymmetry": 0.03, "isotope": "2H", "quadrupole_coupling_size_MHz": 0.04, "highest_NQR_line_MHz": 0.031}, "H2": {"Vzz_1e21_V_per_m2": -0.26, "asymmetry": 0.32, "isotope": "2H", "quadrupole_coupling_size_MHz": 0.018, "highest_NQR_line_MHz": 0.015}, "H3": {"Vzz_1e21_V_per_m2": -0.31, "asymmetry": 0.22, "isotope": "2H", "quadrupole_coupling_size_MHz": 0.022, "highest_NQR_line_MHz": 0.017}, "H4": {"Vzz_1e21_V_per_m2": 0.37, "asymmetry": 0.16, "isotope": "2H", "quadrupole_coupling_size_MHz": 0.026, "highest_NQR_line_MHz": 0.02}, "H5": {"Vzz_1e21_V_per_m2": 0.57, "asymmetry": 0.0, "isotope": "2H", "quadrupole_coupling_size_MHz": 0.039, "highest_NQR_line_MHz": 0.029}, "H6": {"Vzz_1e21_V_per_m2": -0.63, "asymmetry": 0.69, "isotope": "2H", "quadrupole_coupling_size_MHz": 0.044, "highest_NQR_line_MHz": 0.04}, "H7": {"Vzz_1e21_V_per_m2": 0.4, "asymmetry": 0.53, "isotope": "2H", "quadrupole_coupling_size_MHz": 0.027, "highest_NQR_line_MHz": 0.024}, "H8": {"Vzz_1e21_V_per_m2": 0.37, "asymmetry": 0.19, "isotope": "2H", "quadrupole_coupling_size_MHz": 0.025, "highest_NQR_line_MHz": 0.02}}}, "structure": {"cell": {"a": 17.378, "b": 5.62, "c": 7.246, "beta": 110.93}, "sites": [["Eu", "4i", 0.1165, 0, 0.722], ["Eu", "4i", 0.2231, 0, 0.3186], ["Mg", "4g", 0, 0.2415, 0], ["Mg", "4i", 0.3245, 0, 0.9755], ["Mg", "4i", 0.4248, 0, 0.5524], ["H", "4e", 0.25, 0.25, 0], ["H", "4h", 0, 0.2642, 0.5], ["H", "4i", 0.0118, 0, 0.1919], ["H", "4i", 0.2597, 0, 0.702], ["H", "4i", 0.3638, 0, 0.2579], ["H", "4i", 0.4808, 0, 0.823], ["H", "8j", 0.1151, 0.2244, 0.0337], ["H", "8j", 0.1542, 0.2526, 0.4817]], "relaxed_in": "r²SCAN", "starting_structure": "a measured one, of the deuterated compound, from the Crystallography Open Database"}, "ground_state": {"method": "r²SCAN", "program": "dft", "energy_above_hull_meV_per_atom": 14, "magnetic_order": "ferromagnetic"}, "notes_on_the_results": {"notes": ["Where the asymmetry is near 1, Vzz's sign and axis say little."]}, "run_times": {"this_property": ["r²SCAN single point with electric field gradients (30 atoms, 128 k-points, spin-polarised): 46 s on 16 vCPUs (AMD EPYC)."]}}